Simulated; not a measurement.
{"formula": "La2TiRh4As3", "space_group": "P-4m2", "property": "relaxed structure and formation energy", "method": {"name": "r²SCAN", "program": "dft", "known_error": "On compounds other than oxides and halides in our tests, it missed measured formation enthalpies by 0.06 eV per atom and volumes by 1.6% on average. Its competing phases and elements may have used any of our builds. Put on one zero, their energies agreed within 0.13 meV per atom in nine of ten, but about one magnetic run in fifty ended in another state."}, "notes": ["A learned potential took the relaxation's first steps, and DFT finished it. No distortion of lower symmetry was looked for, except any that an order of spins or orbitals brings, so the crystal may be unstable against one.", "The hull is built from a list of measured and predicted phases of these elements, in the same method. Most of those were relaxed by a learned potential and then loosely by DFT, which in a few left the potential's cell as it was.", "In our tests the cohesive energies of 22 transition metals missed by 0.4 eV per atom on average, and a compound carries its elements' errors in proportion.", "The states at the Fermi level are averaged over about 0.1 eV.", "A label such as Rh1 counts that element's sites, in the structure's order.", "Our list of phases has no other structure of this formula, so none was compared."], "structure": {"cell": {"a": 4.164, "c": 10.68}, "sites": [["La", "2g", 0, 0.5, 0.257], ["Ti", "1a", 0, 0, 0], ["Rh", "1c", 0.5, 0.5, 0.5], ["Rh", "1d", 0, 0, 0.5], ["Rh", "2g", 0, 0.5, 0.8666], ["As", "1b", 0.5, 0.5, 0], ["As", "2g", 0, 0.5, 0.6345]], "relaxed_in": "r²SCAN", "before_relaxation": {"source": "a calculated one from the Alexandria database", "space_group": "P-4m2", "cell": {"a": 4.181, "c": 10.754}, "sites": [["La", "2g", 0, 0.5, 0.2576], ["Ti", "1a", 0, 0, 0], ["Rh", "1c", 0.5, 0.5, 0.5], ["Rh", "1d", 0, 0, 0.5], ["Rh", "2g", 0, 0.5, 0.866], ["As", "1b", 0.5, 0.5, 0], ["As", "2g", 0, 0.5, 0.635]]}}, "values": {"formation_energy_eV_per_atom": -1.063, "energy_above_hull_meV_per_atom": 100, "cohesive_energy_eV_per_atom": 5.36, "band_gap_eV": 0.0, "states_at_fermi_level_per_eV_per_atom": 0.62, "unenhanced_sommerfeld_coefficient_mJ_per_K2_per_mol_of_atoms": 1.45, "density_g_per_cm3": 8.63, "volume_Å3_per_atom": 18.52, "magnetic_order": "none", "dimensions_of_bonding": 3, "is_polar": false, "nearest_neighbours_Å": {"Rh–As": 2.48, "Ti–Rh": 2.52, "La–As": 3.16}, "neighbours": {"La": "6 As (4 at 3.16 and 2 at 3.44 Å), 8 Rh (4 at 3.23 and 4 at 3.33 Å) and 2 Ti at 3.44 Å [LaAs₆ trigonal prism; 1 more As at 4.03 Å]", "Ti": "4 Rh at 2.52 Å, 4 As at 2.94 Å and 4 La at 3.44 Å", "Rh1 and Rh2": "4 As at 2.53 Å, 4 Rh at 2.94 Å and 4 La at 3.33 Å [RhAs₄ tetrahedron]", "Rh3": "3 As (1 at 2.48 and 2 at 2.52 Å), 2 Ti at 2.52 Å and 4 La at 3.23 Å", "As1": "4 Rh at 2.52 Å, 4 Ti at 2.94 Å and 4 La at 3.44 Å [distorted AsRh₄Ti₄La₄ cuboctahedron]", "As2": "5 Rh (1 at 2.48 and 4 at 2.53 Å) and 4 La at 3.16 Å"}, "lowest_mixture_of_other_formulas": [{"formula": "Ti2Rh5As", "space_group": "Pbam", "share_of_atoms": 0.4, "formation_energy_eV_per_atom": -0.81, "structure_is_from": "Alexandria"}, {"formula": "LaAs", "space_group": "Fm-3m", "share_of_atoms": 0.3, "formation_energy_eV_per_atom": -1.838, "structure_is_from": "the Materials Project"}, {"formula": "LaRh3As2", "space_group": "C2/m", "share_of_atoms": 0.3, "formation_energy_eV_per_atom": -0.96, "structure_is_from": "Alexandria"}], "energy_above_that_mixture_meV_per_atom": 100}, "notes_on_the_results": {"notes": ["Through its 6 As, La shares faces with 2 La, edges with 2 La, 2 Ti and 9 Rh, and corners with 8 La (La–As–La 129 to 137°), 4 Ti and 10 Rh. Through its 4 As, Ti shares edges with 4 La, 4 Ti and 4 Rh, and corners with 8 La, 4 Ti (Ti–As–Ti 180°) and 8 Rh. Through their 4 As, Rh1 and Rh2 each share edges with 4 La and 4 Rh, and corners with 8 La and 8 Rh (Rh–As–Rh 111 to 125°). Through its 3 As, Rh3 shares edges with 5 La and 2 Ti, and corners with 2 La, 4 Ti and 10 Rh (Rh–As–Rh 109 to 125°).", "The formation energy is relative to double hcp La, ω-Ti (lower in r²SCAN than its usual form), fcc Rh and black As (not its usual form).", "No lower state came from starting with parallel or opposed spins. The first, coarse run had moments, which died in the relaxation."]}, "run_times": {"relaxation_and_ground_state": ["The learned potential PET-MAD, first guess at the structure, which DFT may not use (10 atoms): 12 s on 4 vCPUs (AMD EPYC).", "r²SCAN single point, 8 runs (10 atoms): from 14 s (196 k-points, light settings) to 44 s (196 k-points, spin-polarised, light settings) on 4 vCPUs (Intel Xeon), summing to 3.7 min.", "r²SCAN single point, 3 runs (20 atoms, spin-polarised, light settings): from 14 s (100 k-points) to 55 s (128 k-points) on 16 vCPUs, summing to 1.7 min.", "r²SCAN relaxation, 2 runs (10 atoms, 196 k-points, spin-polarised, 5 steps): 17 to 35 s each on 16 vCPUs.", "r²SCAN single point with band energies (10 atoms, 256 k-points, bands at 126 k-points): 32 s on 16 vCPUs (Intel Xeon).", "Together these used 66 vCPU-minutes."]}}